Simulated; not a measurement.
{"formula": "Zn2PCl", "space_group": "I-42d", "property": "refractive index and optical absorption", "method": {"name": "r²SCAN by independent particles, moved to HSE06's gap, without excitons, local fields, phonons or spin–orbit coupling", "program": "dft", "known_error": "In our tests on 54 crystals with direct gaps over 1.2 eV, it missed the refractive index measured below the gap by 3% on average, while Abbe numbers were about a quarter too high, and absorption near the edge was often only half the measured."}, "notes": ["The onsets share the error of HSE06's gap. In our tests on 150 semiconductors to which it gave 1 to 4 eV, HSE06 missed the measured gap by 0.3 eV on average, and was up to about 1 eV too narrow in ionic ones.", "The remaining notes are on the crystal's structure and ground state.", "The gap in r²SCAN is typically 20 to 30% too narrow, by our tests."], "values": {"refractive_index_at_long_wavelengths": 2.32, "electronic_permittivity": 5.39, "refractive_index_at_589_nm": 2.45, "refractive_index_at_589_nm_by_polarisation": {"across c": 2.42, "along c": 2.52}, "birefringence_at_long_wavelengths": 0.076, "birefringence_at_589_nm": 0.096, "abbe_number": 13, "onset_of_direct_absorption_at_1_per_μm_eV": 3.12, "onset_above_band_gap_eV": 0.17, "onset_of_direct_absorption_at_10_per_μm_eV": 3.85, "direct_absorption_at_589_nm_per_μm": 0, "efficiency_of_an_ideal_solar_cell_0.5_μm_thick_by_direct_absorption_percent": 3.1}, "structure": {"cell": {"a": 5.531, "c": 11.446}, "sites": [["Zn", "8d", 0.1973, 0.25, 0.125], ["P", "4a", 0, 0, 0], ["Cl", "4b", 0, 0, 0.5]], "relaxed_in": "r²SCAN", "starting_structure": "a calculated one from the Alexandria database"}, "ground_state": {"method": "r²SCAN", "program": "dft", "energy_above_hull_meV_per_atom": 19, "magnetic_order": "none"}, "notes_on_the_results": {"notes": ["Every transition is moved up by 0.56 eV, which makes the least direct gap 3.08 eV, as in HSE06. The band gap in HSE06 is 2.95 eV, and without phonons nothing is absorbed between the two.", "The transition across r²SCAN's least direct gap, at Γ, is allowed: its Kane energy 2|p|²/m is 6.56 eV, as a mean over polarisations (9.8 across c and 0.00 along c). That is summed over the 2 transitions within about 0.03 eV of the lowest. Another strong transition lies only 0.11 eV higher, and isn't counted.", "Some polarisation reaches 1 per μm at 3.10 eV, and at 3.21 eV all of them do, a spread of 0.11 eV. By axis, it is first reached at 3.10 eV across c and 3.21 eV along c.", "Up to 10 eV, the mean ε₂, smoothed by 0.1 eV, has peaks of 5.9 at 4.4 eV, 11 at 5.4 eV, 8.4 at 6.2 eV and 7.7 at 7.6 eV.", "Sunlight (AM1.5G) offers 2.2 mA/cm² above the band gap of 2.95 eV, of which a film 500 nm thick on a mirror, with no reflection at its front, absorbs 1.3 by direct transitions. With only the radiative loss of a perfect absorber with that gap, a film's efficiency would be 3.1%."]}, "run_times": {"this_property": ["HSE06 single point with band energies (8 atoms, 75 k-points, bands at 6 k-points): 26 s on 16 vCPUs (Intel Xeon).", "r²SCAN single point with independent-particle optics (8 atoms, 5×5×5 k-mesh, 70 bands, k·p interpolation between the k-points): 35 s on 4 vCPUs (Intel Xeon).", "r²SCAN single point with independent-particle optics (8 atoms, 5×5×5 k-mesh, 1 k-point for the optics, 16 empty bands): 16 s on 4 vCPUs (Intel Xeon).", "Together these used 10 vCPU-minutes."]}}